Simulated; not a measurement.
{"formula": "NiZn2", "space_group": "P4/mmm", "property": "relaxed structure and formation energy", "method": {"name": "r²SCAN", "program": "dft", "known_error": "On alloys and other crystals with few anions or none in our tests, it missed measured formation enthalpies by 0.05 eV per atom and volumes by 1.5% on average. Its competing phases and elements may have used any of our builds. Put on one zero, their energies agreed within 0.13 meV per atom in nine of ten, but about one magnetic run in fifty ended in another state."}, "notes": ["A learned potential took the relaxation's first steps, and DFT finished it. No distortion of lower symmetry was looked for, except any that an order of spins or orbitals brings, so the crystal may be unstable against one.", "The hull is built from a list of measured and predicted phases of these elements, in the same method. Most of those were relaxed by a learned potential and then loosely by DFT, which in a few left the potential's cell as it was.", "In our tests the cohesive energies of 22 transition metals missed by 0.4 eV per atom on average, and a compound carries its elements' errors in proportion.", "The states at the Fermi level are averaged over about 0.1 eV.", "The formation energy is relative to ferromagnetic fcc Ni and hcp Zn."], "values": {"formation_energy_eV_per_atom": -0.184, "energy_above_hull_meV_per_atom": 37, "cohesive_energy_eV_per_atom": 2.72, "band_gap_eV": 0.0, "states_at_fermi_level_per_eV_per_atom": 0.33, "unenhanced_sommerfeld_coefficient_mJ_per_K2_per_mol_of_atoms": 0.77, "density_g_per_cm3": 7.2, "volume_Å3_per_atom": 14.57, "magnetic_order": "none", "dimensions_of_bonding": 3, "is_polar": false, "nearest_neighbours_Å": {"Ni–Zn": 2.43}, "neighbours": {"Ni": "8 Zn at 2.43 Å and 2 Ni at 2.59 Å", "Zn": "4 Ni at 2.43 Å and 6 Zn (2 at 2.59 and 4 at 2.91 Å)"}, "lowest_mixture_of_other_formulas": [{"formula": "Ni16Zn53", "space_group": "Cmce", "share_of_atoms": 0.622, "formation_energy_eV_per_atom": -0.201, "structure_is_from": "the Materials Project"}, {"formula": "NiZn", "space_group": "P4/mmm", "share_of_atoms": 0.378, "formation_energy_eV_per_atom": -0.254, "structure_is_from": "the Materials Project"}], "energy_above_that_mixture_meV_per_atom": 37}, "structure": {"cell": {"a": 4.11, "c": 2.587}, "sites": [["Ni", "1a", 0, 0, 0], ["Zn", "2e", 0, 0.5, 0.5]], "relaxed_in": "r²SCAN", "before_relaxation": {"source": "a calculated one, made by putting other elements into a structure from the Materials Project or the Crystallography Open Database and relaxing it with the learned potential PET-OMat", "space_group": "P4/mmm", "cell": {"a": 4.173, "c": 2.63}, "sites": [["Ni", "1a", 0, 0, 0], ["Zn", "2e", 0, 0.5, 0.5]]}}, "notes_on_the_results": {"notes": ["Another structure of this formula, one built by analogy with a form of PdZn₂, in space group Cmm2, lies 5 meV per atom below the crystal, which counts as a tie, and its volume is about 16% smaller.", "The relaxed crystal is itself among the listed phases, one built by analogy with a form of Mg₂Ni.", "No lower state came from starting with parallel spins."]}, "run_times": {"relaxation_and_ground_state": ["r²SCAN single point, 4 runs (3 atoms): from 5 s (192 k-points, spin-polarised) to 6 s (686 k-points, spin-polarised, light settings) on 4 vCPUs (Intel Xeon), summing to 21 s.", "r²SCAN relaxation, 2 runs (3 atoms): 4 s (800 k-points, 5 steps) and 20 s (4,608 k-points, 6 steps) on 4 vCPUs.", "r²SCAN single point with band energies (3 atoms, 980 k-points, bands at 418 k-points): 5 s on 4 vCPUs (Intel Xeon 6975P-C).", "Together these used 3.3 vCPU-minutes."]}}